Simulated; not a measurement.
{"formula": "MoSb2O6", "space_group": "P-1", "property": "band gap", "method": {"name": "HSE06, without phonons or spin–orbit coupling, but for the values that name the coupling", "program": "dft", "known_error": "In our tests on 25 oxides of early transition metals to which it gave 2 to 4 eV, HSE06 missed the measured gap, mostly an edge of absorption, by 0.4 eV on average, and was usually too wide."}, "notes": ["The change that spin–orbit coupling makes to the gap is from HSE06 made self-consistent with it.", "Coordinates of k are in the reciprocal axes of the conventional cell."], "values": {"band_gap_eV": 2.4, "gap_type": "direct", "valence_top_at": "Γ", "conduction_bottom_at": "Γ", "least_direct_gap_eV": 2.4, "band_gap_with_spin_orbit_eV": 2.4, "least_direct_gap_with_spin_orbit_eV": 2.4}, "structure": {"cell": {"a": 7.534, "b": 7.561, "c": 10.18, "alpha": 70.37, "beta": 70.96, "gamma": 83.29}, "sites": [["Mo", "2i", 0.2229, 0.2765, 0.0152], ["Mo", "2i", 0.2725, 0.7799, -0.001], ["Sb", "2i", 0.0614, 0.1256, 0.6752], ["Sb", "2i", 0.1314, 0.5622, 0.6706], ["Sb", "2i", 0.3806, 0.9202, 0.3349], ["Sb", "2i", 0.4228, 0.3717, 0.3332], ["O", "2i", 0.0219, 0.7345, 0.9405], ["O", "2i", 0.0841, 0.728, 0.1856], ["O", "2i", 0.1278, 0.798, 0.4325], ["O", "2i", 0.1953, 0.3739, 0.5638], ["O", "2i", 0.2363, 0.0232, 0.9413], ["O", "2i", 0.2437, 0.0831, 0.183], ["O", "2i", 0.2568, 0.4689, 0.0643], ["O", "2i", 0.2724, 0.4, 0.8133], ["O", "2i", 0.3088, 0.1146, 0.4353], ["O", "2i", 0.3859, 0.6879, 0.5611], ["O", "2i", 0.3983, 0.7556, 0.8162], ["O", "2i", 0.469, 0.7628, 0.0596]], "relaxed_in": "r²SCAN", "starting_structure": "a measured one from the Crystallography Open Database"}, "ground_state": {"method": "r²SCAN", "program": "dft", "energy_above_hull_meV_per_atom": 0, "band_gap_eV": 1.75, "band_gap_with_spin_orbit_eV": 1.75, "magnetic_order": "none"}, "notes_on_the_results": {"notes": ["The conduction bands are as low at the zone-boundary point k = (0, 0, 0.5), to within 0.01 eV."]}, "run_times": {"this_property": ["HSE06 single point with band energies (36 atoms, 18 k-points, bands at 7 k-points): 47 s on 32 vCPUs (AMD EPYC).", "HSE06 single point with band energies (36 atoms, 12 k-points, bands at 2 k-points): 45 s on 16 vCPUs (AMD EPYC).", "HSE06+SOC single point with band energies (36 atoms, 12 k-points, bands at 2 k-points): 15 min on 8 vCPUs (AMD EPYC).", "Together these used 2.7 vCPU-hours."]}}